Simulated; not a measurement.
{"formula": "Cs2MgPu2Se6", "space_group": "C2/m", "property": "relaxed structure and formation energy", "method": {"name": "r²SCAN+rVV10", "program": "dft", "known_error": "On compounds of Pa to Cm in our tests, with or without rVV10, it missed over 50 measured formation enthalpies by 0.07 to 0.08 eV per atom and 147 volumes by 2.2% on average."}, "notes": ["A learned potential took the relaxation's first steps, and DFT finished it. No distortion of lower symmetry was looked for, except any that an order of spins or orbitals brings, so the crystal may be unstable against one.", "The values with spin–orbit coupling rest on a further run, with no atom moved and the spins started along c. All the others leave it out. With Pa to Cm we haven't tested the coupling's effect on the formation energy against measurement, and it can differ much between functionals and between programs.", "The hull is built from a list of measured and predicted phases of these elements, in the same method. Most of those were relaxed by a learned potential and then loosely by DFT, which in a few left the potential's cell as it was.", "In our tests the cohesive energies of Th to Cm missed by up to 1 eV per atom.", "The density takes Pu's mass number as 244.", "A label such as Se1 counts that element's sites, in the structure's order.", "The formation energy is relative to bcc Cs, hcp Mg, distorted δ-Pu (not its usual form, antiferromagnetic in r²SCAN+rVV10, unlike the real metal) and trigonal Se.", "Our list of phases has no other structure of this formula, so none was compared.", "A partly filled 5f shell has several states in r²SCAN, and a calculation can end in one that is up to 0.1 eV per atom above the lowest, with another gap and another ranking of the magnetic orders.", "The moments on plutonium are the spins alone, without the orbital moment, which opposes the spin and is usually as large or larger. The real moments on plutonium, and their order, may be quite different, or they may vanish. With five 5f electrons plutonium's real moment is about 1 μB at most, and with six it is zero, so a larger spin here doesn't mean a larger real moment.", "Plutonium has no stable isotope, so this crystal is radioactive.", "With spin–orbit coupling a gap in r²SCAN+rVV10 is usually too narrow, so it needn't be nearer the real one than the gap without.", "r²SCAN+rVV10 can choose the wrong magnetic order, or give one to a crystal that really has none."], "caution": "Some of these results are doubtful; see the notes after them.", "structure": {"cell": {"a": 7.196, "b": 12.161, "c": 8.746, "beta": 104.98}, "sites": [["Cs", "4g", 0, 0.1673, 0], ["Mg", "2c", 0, 0, 0.5], ["Pu", "4h", 0, 0.3334, 0.5], ["Se", "4i", 0.27, 0, 0.3188], ["Se", "8j", 0.2261, 0.1655, 0.6797]], "relaxed_in": "r²SCAN+rVV10", "before_relaxation": {"source": "a calculated one from the Alexandria database", "space_group": "C2/m", "cell": {"a": 7.174, "b": 12.414, "c": 8.85, "beta": 105.32}, "sites": [["Cs", "4g", 0, 0.1649, 0], ["Mg", "2c", 0, 0, 0.5], ["Pu", "4h", 0, 0.3334, 0.5], ["Se", "4i", 0.275, 0, 0.3232], ["Se", "8j", 0.2249, 0.1667, 0.6776]]}}, "values": {"formation_energy_eV_per_atom": -1.565, "energy_above_hull_meV_per_atom": 58, "cohesive_energy_eV_per_atom": 4.02, "band_gap_eV": 0.49, "gap_is_direct": true, "least_direct_gap_eV": 0.49, "density_g_per_cm3": 5.62, "volume_Å3_per_atom": 33.61, "magnetic_order": "ferromagnetic", "kind_of_order_is_decided_in_this_method": false, "net_moment_μB_per_formula_unit": 8.0, "formation_energy_with_spin_orbit_eV_per_atom": -1.581, "band_gap_with_spin_orbit_eV": 0.34, "dimensions_of_bonding": 3, "is_polar": false, "nearest_neighbours_Å": {"Mg–Se": 2.8, "Pu–Se": 2.82, "Cs–Se": 3.58}, "neighbours": {"Cs": "6 Se (2 at 3.58, 2 at 3.59 and 2 at 3.61 Å)", "Mg": "6 Se (4 at 2.80 and 2 at 2.81 Å) [MgSe₆ octahedron, angles 86 to 94°]", "Pu": "6 Se (4 at 2.82 and 2 at 2.83 Å) [PuSe₆ octahedron, angles 85 to 94°]", "Se1": "1 Mg at 2.81 Å, 2 Pu at 2.83 Å and 2 Cs at 3.59 Å", "Se2": "1 Mg at 2.80 Å, 2 Pu at 2.82 Å and 2 Cs at 3.58 and 3.61 Å"}, "lowest_mixture_of_other_formulas": [{"formula": "CsPuSe2", "space_group": "P6_3/mmc", "share_of_atoms": 0.436, "formation_energy_eV_per_atom": -1.832, "structure_is_from": "Alexandria"}, {"formula": "CsPu2Se6", "space_group": "Immm", "share_of_atoms": 0.327, "formation_energy_eV_per_atom": -1.423, "structure_is_by_analogy": true}, {"formula": "Cs2Mg3Se4", "space_group": "Ibam", "share_of_atoms": 0.164, "formation_energy_eV_per_atom": -1.533, "structure_is_by_analogy": true}, {"formula": "MgSe", "space_group": "Fm-3m", "share_of_atoms": 0.073, "formation_energy_eV_per_atom": -1.473, "structure_is_from": "the Materials Project"}], "energy_above_that_mixture_meV_per_atom": 58}, "notes_on_the_results": {"notes": ["Another state ties with parallel spins, which are shown by convention.", "Through its 6 Se, Mg shares edges with 6 Pu. Through its 6 Se, Pu shares edges with 3 Mg and 3 Pu. That count leaves out Cs.", "The magnetic order is undecided, since the lowest states are too close to rank with confidence.", "The band gap is direct, at Γ. Both edges of the gap belong to the majority spin. The conduction bands are as low at the zone-boundary point k = (0, 0, 0.5), to within 0.01 eV. r²SCAN puts the filled 5f levels of plutonium too high and the empty ones too low, so the real gap may be much wider than r²SCAN's. Here k is in the reciprocal axes of the conventional cell.", "Spin–orbit coupling changes the gap by at most a third, and on average narrows the direct gaps by under a third of the least one, so the bands are taken not to be inverted by it."]}, "run_times": {"relaxation_and_ground_state": ["The learned potential PET-OMat, first guess at the structure, which DFT may not use (11 atoms): 10 s on 4 vCPUs (AMD EPYC).", "r²SCAN+rVV10 single point, 7 runs (11 atoms, spin-polarised): from 2.1 min (30 k-points, light settings) to 9.6 min (30 k-points) on 4 vCPUs (Intel Xeon), summing to 24 min.", "r²SCAN+rVV10 single point, 15 runs (spin-polarised): from 58 s (22 atoms, 16 k-points, light settings) to 5.3 min (22 atoms, 72 k-points) on 16 vCPUs (Intel Xeon), summing to 31 min.", "r²SCAN+rVV10 relaxation, 2 runs (spin-polarised): 4.1 min (11 atoms, 48 k-points, 6 steps) and 5.0 min (22 atoms, 30 k-points, 7 steps) on 16 vCPUs (Intel Xeon).", "r²SCAN+rVV10 single point with band energies, 3 runs (11 atoms, spin-polarised): from 62 s (30 k-points, bands at 17 k-points) to 3.0 min (144 k-points, bands at 105 k-points) on 16 vCPUs (Intel Xeon), summing to 6.0 min.", "r²SCAN+rVV10+SOC single point with band energies, 2 runs (11 atoms, 30 k-points): 4.0 min (bands at 17 k-points) and 21 min (with a search for the band edges over many further k-points) on 16 vCPUs (Intel Xeon).", "Together these used 21 vCPU-hours."]}}